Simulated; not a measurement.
{"property": "core-level binding energies and their shifts (XPS)", "surface": "Si₀.₅Ge₀.₅(100)-(2×1), with one H on each dimer atom", "species": "What this step leaves on the surface.", "step": "Ligand exchange on a hydrogen-ended face, on Si₀.₅Ge₀.₅(100)-(2×1), with one H on each dimer atom: ZrCp(NMe₂)₃ binds at Si–H and loses NMe₂ as HNMe₂", "equation": "Si–H* + ZrCp(NMe₂)₃ → Si–Zr(C₅H₅)(NMe₂)₂* + HNMe₂", "notation": "A star marks what is bound to the surface. Cp is cyclopentadienyl and NMe₂ is dimethylamido.", "molecules": ["ZrCp(NMe₂)₃, (cyclopentadienyl)tris(dimethylamido)zirconium", "HNMe₂, dimethylamine"], "structure_from": "r²SCAN+rVV10 in our DFT code relaxed it, after a search with a learned potential. In that functional the step's energy is -0.28 eV, where a negative one is downhill. That doesn't show that the step occurs, and the product may have lower forms.", "series": ["Core levels after a step on several surfaces: ZrCp(NMe₂)₃ binds at X–H and loses NMe₂ as HNMe₂, changing the surface", "Core levels after a step on Si₀.₅Ge₀.₅(100)-(2×1), with one H on each dimer atom: a precursor of Zr binds at Si–H and loses NMe₂ as HNMe₂, changing the rest of the precursor"], "slab": "The slab was cut from the bulk crystal, with 7 atomic layers and an H-capped back. The lowest 2 layers and their H are held. Here its cell has 28 Si, 28 Ge, 40 H, Zr, 9 C and 2 N in all, on 1.22 nm², which makes 0.82 of the added species per nm². The alloy is one random arrangement, with each layer half Ge and every dimer Si–Ge, whereas Ge gathers at a real face.", "definition": "A binding energy is the energy that takes one electron out of that atom's core shell, with the other electrons relaxed and the nuclei held, as in the main line of an X-ray photoelectron spectrum (XPS). It counts from the clean face's vacuum level, with the substrate's own lines held where they are on the clean face, as spectra are aligned in practice. A measured spectrum counts from the sample's Fermi level, and so lies several eV lower, so it's the distances between the lines here, the substrate's included, that compare with one. A shift is this line less the other, so that a positive one is a higher binding energy. Its initial-state part is the change in the depth of the shell's Kohn–Sham level without a hole, and its final-state part is the rest, which is negative where the hole is better screened. Satellites, multiplets and vibrations are left out.", "method": "Plane-wave PAW DFT in VASP 6.6.1, in r²SCAN, HSE06 and PBEsol, all on that one structure, with a cutoff of 450 eV, real-space projectors, Gaussian smearing of 0.05 eV, a shifted 2×2 mesh, and the Coulomb kernel cut off across the vacuum. The PAW files are Si_GW, Ge_d, H, Zr_sv, C and N_GW. Each energy is the difference of two self-consistent total energies, with and without the hole (ΔSCF). The hole is spherical and has no spin, and the rest of the core is frozen. The runs have no spin. The electron leaves the slab. Our own classical correction turns the thin slab, with a hole in every cell, into a thick solid with one hole. It treats the hole as a charge in a layered dielectric (after Komsa and Pasquarello, Phys. Rev. Lett. 110, 095505, 2013), whose permittivity is the slab's own answer to a field in r²SCAN. With a hole the bands' fillings are held, with few or no empty bands, so VASP's warnings of too few bands and of their order are expected. The energy is minimised until a step gains under 3 meV, or for at most 16 steps (twice, if those still gain over 30), in PBEsol from the ground state's orbitals, and then in each other functional from the last one's. That aims at the state which grows out of the ground state, though where the hole pulls an empty level down, electrons can drift into it. Ge's 3d shell is in the valence, so a hole in its 3p shell stands in for one in 3d. HSE06 took one point of that mesh, plus r²SCAN's change from there to the whole mesh. Charges are Bader's, from critic2, and count the hole's own. They're only a rough guide to a shift, since a hole makes its atom's basin swell, and the border between two atoms of one element moves easily. So a species' gain of Bader electrons overstates what the hole draws from the slab, most of all where its atom is bonded to the surface. A bond here is a distance within about 0.4 Å of the sum of two covalent radii.", "scale": "The calculation gives only differences, so each functional is made to match one measured line of each element, which no shift depends on: Zr 3d5/2 at 178.8 eV from the Fermi level in zirconium (as given by the X-Ray Data Booklet), with HSE06 made to match r²SCAN on ZrCl4 gas instead; N 1s at 405.52 eV in NH3 gas (as given by Jana and Herbert, 2023); C 1s at 290.84 eV in CH4 gas (as given by Wang and Chong, 2025); Si 2p3/2 at 107.1 eV in SiH4 gas (our estimate from the 107.3 eV that Ozaki et al., 2016 give for Si 2p, which we take for the doublet's centre); Ge 3d5/2 at 36.85 eV in GeH4 gas (our estimate from the unresolved doublet's 36.9 eV in Perry and Jolly, 1973, on a later calibration). ", "known_errors": "Our lab check was on bare and ended faces of Si, Ge, diamond and SiC, small organic molecules on Si and Ge, and bare III–V faces. r²SCAN missed 31 measured shifts between two lines of one element in one sample by 0.12 eV on average, or 25% of their mean size (HSE06 by 0.12 eV and PBEsol by 0.14 eV), and by 0.6 at most, and had the right sign in 24 of the 25 of 0.2 eV or more. It missed 6 distances between lines of unlike elements by 0.17 eV on average, or 0.06% (HSE06 by 0.16 eV and PBEsol by 0.24 eV), and by 0.3 at most. In a change of those from one species or surface to another it missed by 0.23 eV, or 25% of the changes' mean size. That met our own marks. It had no case like this one, with such a species on this sort of substrate, so these values' errors may be larger. A transition metal's own line in a compound is less sure: r²SCAN missed 6 measured shifts of Ti, Cr, Fe and Co between gases by 0.45 eV on average, or 18% (HSE06 by 0.30 eV). The scale of Zr is set in a metallic crystal, and carries over to other materials less well. On such scales r²SCAN's binding energies of gases were off from measurements by -0.1 to +0.1 eV for Sn, -1.2 to -0.3 eV for Ti, -1.1 to -0.3 eV for Cr, +0.3 to +0.4 eV for Fe and +0.2 to +0.9 eV for Co (at most 0.3%), and no other element was tested. A distance between such a line and another element's has that error too, and shifts between like compounds should be surer. On the molecules by which we chose the PAW files, r²SCAN's shifts differed on average from those of all-electron PySCF, whose whole core relaxes, by 0.05 eV for Zr (2%; 4 molecules; 0.05 eV in the final-state part alone), 0.04 eV for N (1%; 8 molecules; 0.02 eV in the final-state part alone), 0.05 eV for C (1%; 10 molecules; 0.03 eV in the final-state part alone), 0.18 eV for Si (7%; 6 molecules; 0.11 eV in the final-state part alone) and 0.04 eV for Ge (1%; 5 molecules; 0.10 eV in the final-state part alone). In tests on a few insulators and semiconductors, a line moved by 0.03 eV on average and 0.16 at most with the holes twice as far apart, at the same coverage (21 holes, in PBEsol); by 0.03 eV on average and 0.10 at most with a thicker slab (9 holes, in PBEsol); by 0.01 eV on average and 0.08 at most with a finer k-mesh (15 holes, in PBEsol); by 0.03 eV on average and 0.13 at most with a cutoff of 600 eV and exact projectors (9 holes, in r²SCAN). Between our thin slabs of one compound, the distance of the substrate's own lines from each other varies by up to about 0.4 eV (0.7 in SrTiO₃). No shift of a surface species from a free molecule was checked against measurements, and such a one also has the error of the face's vacuum level. The lines are for this coverage, and include the field of the species in the other cells. In three PBEsol tests outside metals, a quarter of the coverage moved a line by 0.14 to 0.37 eV, or 14 to 27% of the species' change to the vacuum level. A line also depends on its structure: bonds 0.02 Å shorter moved one molecule's Hf 4f by 0.22 eV.", "substrate": {"about": "Its own lines are of a hole on one atom near the clean slab's middle, which is only 4 Å under its outermost atoms, moved by their initial-state shifts to the mean of that element's atoms there.", "binding_energy_eV": {"Si 2p3/2": {"r²SCAN": 103.95, "HSE06": 104.0, "PBEsol": 104.08}, "Ge 3d5/2": {"r²SCAN": 33.63, "HSE06": 33.68, "PBEsol": 33.69}}, "standard_deviation_of_those_atoms'_levels_in_r²SCAN_eV": {"Si": 0.18, "Ge": 0.12}, "electronic_permittivity_in_the_slab's_middle_in_r²SCAN": 12.6, "change_of_the_vacuum_level_from_the_clean_face's_in_r²SCAN_eV": -0.84}, "lines": [{"line": "Zr 3d5/2", "atom": "Zr1", "which_is": "Zr in C9H17N2Zr, bonded to 2 N and 5 C, and to Si of the surface", "atoms_like_it_with_itself": 1, "bond_lengths_ang": {"N": [2.01, 2.04], "C": [2.5, 2.51, 2.52, 2.56, 2.57], "surface Si": [2.85]}, "height_over_the_clean_face's_outermost_heavy_atom_ang": 2.9, "binding_energy_eV": {"r²SCAN": 185.16, "HSE06": 185.04, "PBEsol": 184.9}, "shifts": [{"from": "free ZrCp(NMe2)3's Zr bonded to 3 N and 5 C", "eV": {"r²SCAN": -0.3, "HSE06": -0.35, "PBEsol": -0.28}, "initial-state_part_in_r²SCAN_eV": 1.18, "final-state_part_in_r²SCAN_eV": -1.48}], "in_r²SCAN": {"bader_charge_without_and_with_the_hole_e": [2.11, 1.88], "species'_gain_of_bader_electrons_with_the_hole": 0.44, "correction_for_the_hole's_images_already_included_eV": 2.99}}, {"line": "N 1s", "atom": "N2", "which_is": "N in C9H17N2Zr, bonded to 2 C and Zr", "atoms_like_it_with_itself": 2, "bond_lengths_ang": {"C": [1.45, 1.45], "Zr": [2.04]}, "height_over_the_clean_face's_outermost_heavy_atom_ang": 3.3, "binding_energy_eV": {"r²SCAN": 402.66, "HSE06": 402.64, "PBEsol": 402.84}, "shifts": [{"from": "free ZrCp(NMe2)3's N bonded to 2 C and Zr (the mean of 3 such atoms, at 402.79 eV in r²SCAN, which lie from 402.59 to 402.92)", "eV": {"r²SCAN": -0.13, "HSE06": -0.16, "PBEsol": -0.15}, "initial-state_part_in_r²SCAN_eV": 1.22, "final-state_part_in_r²SCAN_eV": -1.35}], "in_r²SCAN": {"bader_charge_without_and_with_the_hole_e": [-1.29, -1.21], "species'_gain_of_bader_electrons_with_the_hole": 0.21, "range_of_the_like_atoms'_initial-state_shifts_from_this_one_eV": [0.0, 0.27], "correction_for_the_hole's_images_already_included_eV": 3.05}}, {"line": "C 1s", "atom": "C3", "which_is": "C in C9H17N2Zr, bonded to 3 H and N", "atoms_like_it_with_itself": 4, "bond_lengths_ang": {"H": [1.09, 1.1, 1.1], "N": [1.45]}, "height_over_the_clean_face's_outermost_heavy_atom_ang": 3.4, "binding_energy_eV": {"r²SCAN": 290.46, "HSE06": 290.45, "PBEsol": 290.4}, "shifts": [{"from": "free ZrCp(NMe2)3's C bonded to 3 H and N", "eV": {"r²SCAN": -0.36, "HSE06": -0.36, "PBEsol": -0.4}, "initial-state_part_in_r²SCAN_eV": 0.94, "final-state_part_in_r²SCAN_eV": -1.3}], "in_r²SCAN": {"bader_charge_without_and_with_the_hole_e": [0.32, -0.76], "species'_gain_of_bader_electrons_with_the_hole": 0.15, "range_of_the_like_atoms'_initial-state_shifts_from_this_one_eV": [-0.08, 0.31], "correction_for_the_hole's_images_already_included_eV": 3.07}}, {"line": "C 1s", "atom": "C4", "which_is": "C in C9H17N2Zr, bonded to H, 2 C and Zr", "atoms_like_it_with_itself": 5, "bond_lengths_ang": {"H": [1.08], "C": [1.41, 1.42], "Zr": [2.52]}, "height_over_the_clean_face's_outermost_heavy_atom_ang": 3.7, "binding_energy_eV": {"r²SCAN": 289.64, "HSE06": 289.74, "PBEsol": 289.67}, "shifts": [{"from": "free ZrCp(NMe2)3's C bonded to H, 2 C and Zr", "eV": {"r²SCAN": -0.2, "HSE06": -0.21, "PBEsol": -0.22}, "initial-state_part_in_r²SCAN_eV": 1.0, "final-state_part_in_r²SCAN_eV": -1.2}], "in_r²SCAN": {"bader_charge_without_and_with_the_hole_e": [-0.23, -1.29], "species'_gain_of_bader_electrons_with_the_hole": 0.19, "range_of_the_like_atoms'_initial-state_shifts_from_this_one_eV": [-0.09, 0.05], "correction_for_the_hole's_images_already_included_eV": 3.14}}, {"line": "Si 2p3/2", "atom": "Si5", "which_is": "surface Si bonded to 3 Ge, and to Zr of the species", "atoms_like_it_with_itself": 1, "bond_lengths_ang": {"Ge": [2.42, 2.43, 2.47], "species Zr": [2.85]}, "height_over_the_clean_face's_outermost_heavy_atom_ang": 0.2, "binding_energy_eV": {"r²SCAN": 103.58, "HSE06": 103.66, "PBEsol": 103.77}, "shifts": [{"from": "the substrate's own line", "eV": {"r²SCAN": -0.37, "HSE06": -0.34, "PBEsol": -0.31}, "initial-state_part_in_r²SCAN_eV": -0.35, "final-state_part_in_r²SCAN_eV": -0.02}], "in_r²SCAN": {"bader_charge_without_and_with_the_hole_e": [-0.01, -0.72], "correction_for_the_hole's_images_already_included_eV": 2.58}}], "agreement_of_the_functionals": {"shifts_whose_sign_they_agree_on": 5, "shifts_whose_sign_they_disagree_on": 0, "their_mean_span": "0.05 eV, or 17% of the shifts' mean size"}, "clean_face's_top_atoms'_binding_energies_in_r²SCAN_eV": ["Si bonded to H and 3 Ge, 0.0 Å deep: 104.17", "Si bonded to H, Si and 2 Ge, 0.1 Å deep: 104.14", "Si bonded to H, 2 Si and Ge, 0.1 Å deep: 104.13", "Si bonded to Si and 3 Ge, 1.3 Å deep: 103.95"], "structure": {"about": "In Å, with z along the outward normal. The atoms with lines are numbered, and the rest of the species and the slab's nearest atoms follow.", "cell_ang": [[11.067, 0.0, 0.0], [0.0, 11.067, 0.0], [0.0, 0.0, 26.0]], "atoms": ["Zr1 0.00 0.00 0.00", "N2 2.00 0.17 0.41", "C3 2.56 1.50 0.50", "C4 -1.15 2.07 0.85", "Si5 -0.21 0.95 -2.68", "C -0.51 1.47 1.95", "C -1.16 0.24 2.22", "C -2.22 0.09 1.29", "C -2.21 1.21 0.44", "H 0.34 1.87 2.49", "H -0.88 -0.46 2.99", "H -2.89 -0.75 1.22", "H -2.90 1.39 -0.37", "H -0.89 3.01 0.38", "C 2.93 -0.83 0.88", "H 3.85 -0.82 0.28", "H 3.22 -0.64 1.92", "H 2.49 -1.83 0.82", "H 1.85 2.26 0.16", "H 3.45 1.59 -0.15", "H 2.87 1.75 1.52", "C -1.02 -3.04 0.82", "N -0.34 -1.98 0.13", "C 0.42 -2.45 -1.01", "H -1.55 -2.64 1.69", "H -0.30 -3.79 1.18", "H -1.74 -3.55 0.17", "H 1.18 -3.18 -0.73", "H -0.23 -2.90 -1.78", "H 0.95 -1.62 -1.51", "H -2.42 3.25 -1.60", "H 3.30 8.49 -1.47", "H 0.52 5.80 -1.59", "H -2.58 -2.04 -1.45", "H 3.06 3.55 -1.50", "Ge 1.57 1.86 -4.05", "Ge -1.07 -0.77 -4.16", "Ge -1.91 2.72 -2.96", "H -5.01 0.41 -1.56", "Si 0.87 5.48 -3.01", "Ge -2.95 -1.73 -2.91", "Si 1.81 7.28 -4.21", "Ge 3.65 8.16 -2.92", "Si -4.66 0.01 -2.96", "Ge 2.63 3.78 -2.96"]}, "run_times": ["the ground state of a slab in VASP, in PBEsol and then r²SCAN, with its answer to a field (108 atoms): 1,112 s on 16 vCPUs (Intel Xeon).", "the ground state of a slab in VASP, in PBEsol and then r²SCAN and then HSE06 (108 atoms): 1,894 s on 16 vCPUs (AMD EPYC).", "a core hole of a slab in VASP, in PBEsol and then r²SCAN, 5 runs (108 atoms): 404 to 2,067 s each on 16 vCPUs (AMD EPYC).", "a core hole of a slab in VASP, in PBEsol and then r²SCAN and then HSE06, 5 runs (108 atoms): 1,067 to 1,753 s each on 16 vCPUs (AMD EPYC)."]}